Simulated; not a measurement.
{"formula": "SrBi2O4", "space_group": "I4_1", "property": "large polarons", "method": {"name": "r²SCAN, by Fröhlich's model and Feynman's solution of it, from the band masses, the Born charges and the vibrations at Γ", "program": "dft", "known_error": "In our tests on six simple semiconductors and halides, the electrons' coupling lay within 20% of the value that follows from measurements in five (listed by Devreese, arXiv:cond-mat/0004497) and was half of it in CuCl (whose measured phonon we took from memory), and holes, edges of d or f bands and compounds of Pb, Bi or Po weren't tested."}, "notes": ["Spin–orbit coupling is left out. Where an edge is made of the levels of Bi, other than s levels, it can change that carrier's mass severalfold, and the other values change with the mass.", "Masses are in electron masses, at the polar phonons' energy from each band edge, and α is the Fröhlich coupling. The model leaves out short-range forces, which can trap a carrier whatever its α.", "Here k is in the reciprocal vectors of the cell that is given.", "The remaining notes are on the crystal's structure and ground state.", "With spin–orbit coupling a gap in r²SCAN is usually too narrow, so it needn't be nearer the real one than the gap without."], "caution": "The crystal's structure or ground state is in some doubt; see the notes after the results.", "values": {"electron_frohlich_coupling": 2.93, "electron_polaron_binding_meV": 146, "electron_polaron_mass_m_e": 2.0, "hole_frohlich_coupling": 4.65, "hole_polaron_binding_meV": 237, "hole_polaron_mass_m_e": null, "mean_longitudinal_polar_phonon_meV": 47}, "structure": {"cell": {"a": 6.901, "c": 11.013}, "sites": [["Sr", "4a", 0, 0, 0], ["Bi", "8b", 0.0454, 0.2527, 0.621], ["O", "8b", -0.0065, 0.295, 0.862], ["O", "8b", 0.142, 0.3278, 0.4376]], "relaxed_in": "r²SCAN", "starting_structure": "a calculated one from the Alexandria database"}, "ground_state": {"method": "r²SCAN", "program": "dft", "energy_above_hull_meV_per_atom": 113, "magnetic_order": "none"}, "notes_on_the_results": {"notes": ["ε∞ is 4.56 and ε₀ is 18.7, and 1/ε∞ − 1/ε₀, as a mean over directions, is 0.166. The longitudinal polar modes that screen most lie between 20 and 70 meV. One mean stands for them only roughly.", "Electrons, at the zone-boundary point k = (0.5, 0, 0.5): the conductivity mass is 0.86, and α uses ⟨√m⟩² = 1.1. Summed over the polar modes, α is 2.93, and with a mean phonon of 48 meV the length √(ħ/2mω) is 8.7 Å. The polaron is bound by 146 meV, and its mass is 2.0. With the band's anisotropy, the coupling adds to the polaron's mass, to first order, as α = 3.81 would in a round band. By direction and band, the masses run from about 0.50 to 12 or more, so one mass stands for them only roughly.", "Holes, at a point near k = (0.09, 0.39, 0): the conductivity mass is 2.4, and α uses ⟨√m⟩² = 2.6. Summed over the polar modes, α is 4.65, and with a mean phonon of 48 meV the length √(ħ/2mω) is 5.5 Å. The polaron is bound by 237 meV, and its mass is 11. With the band's anisotropy, the coupling adds to the polaron's mass, to first order, as α = 5.85 would in a round band. By direction and band, the masses run from about 1.1 to 8.4 or more, so one mass stands for them only roughly. The polaron's mass counts as no value, since at so strong a coupling it rises steeply with any error in α, and the carrier may trap itself. Another valley at the zone-boundary point k = (0, 0, 1), 0.11 eV further from the gap, is left out. At the zone-boundary point k = (0.5, 0, 0.5) the valence bands are within 0.03 eV of this edge, which a parabola with that conductivity mass wouldn't be, so the holes' values are rough.", "Each band within 0.12 eV of an edge is calculated out to 0.4 Å⁻¹ from it, and interpolated smoothly between the calculated directions. The conductivity mass is from the carriers' mean squared speed in those bands, by Boltzmann's weights. Their kT is set to two fifths of the phonons' energy, so that a parabolic band's current would be carried at that energy.", "For the coupling and the range of masses, a band is taken as a parabola in each direction, which understates α and the polaron's mass where it flattens further out. Where it doesn't reach the phonons' energy, the parabola is fitted where it comes nearest to that, and is rough. In the coupling, a split-off band counts by its Boltzmann factor at 300 K, or is left out if it's over 0.04 eV away and flat in some direction. A polaron's mass is the conductivity mass times the factor that Feynman's whole solution gives for the ellipsoid that best fits its band.", "The remaining notes are on the crystal's structure and ground state.", "The crystal's relaxation moved far from the starting structure.", "The crystal lies 113 meV per atom above another structure of this formula, one from the Materials Project in space group C2/m.", "Without spin–orbit coupling, a wide gap in r²SCAN of an oxide of Bi is typically within about 10% of the measured edge of absorption."]}, "run_times": {"this_property": ["r²SCAN DFPT Γ-point phonons, permittivity and Born charges with their ground state (14 atoms, 4×4×4 k-mesh, further k-points of its own for the field's response): 41 s on 16 vCPUs (AMD EPYC).", "r²SCAN single point with band energies, 2 runs (14 atoms, 32 k-points): 23 s (bands at 197 k-points) and 27 s (bands at 189 k-points) on 16 vCPUs (AMD EPYC).", "r²SCAN single point with band energies, 3 runs (14 atoms, 32 k-points, bands at 3 k-points): 6 to 7 s each on 4 vCPUs (AMD EPYC), summing to 20 s.", "r²SCAN single point with band energies (14 atoms, 32 k-points, bands at 190 k-points): 1.7 min on 4 vCPUs (Intel Xeon).", "Together these used 33 vCPU-minutes."]}}